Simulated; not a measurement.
{"material": "amorphous SiO₂/largely crystalline HfO₂ with an oxide layer of 75% Sr and 25% Eu", "family": "dipole layers between amorphous silica and largely crystalline hafnia", "design": {"dopant": "Eu", "codopant": "Sr", "share": 75}, "added_cations_1e14_per_cm2": {"Eu": 1.81, "Sr": 5.44}, "method": "Learned potentials made this structure. NEP89 quenched the two films, and PET-MAD relaxed them, and then, with every mass set to 25 u, melted the middle of the stack at 5000 K, held it at 3200 K for 4.5 ps, cooled it to 1400 K in 9 ps and then to 100 K, and relaxed it. r²SCAN in VASP at 420 eV (PAW, Γ point, dipole correction) then relaxed it for up to 12 steps, towards 0.12 eV/Å. Atoms tagged 0 stayed where the potentials put them, and those tagged 2 moved as one body. A threshold shift is the vacuum step of a blank, which is the same stack with a layer of HfO₂, less this stack's. The learned potential is poor for open 4f shells, so it melted Y in place of Eu, and only the DFT relaxation tells the two apart. There Eu is trivalent, with its 4f electrons held in the core, so their levels are left out of the gap. Our DFT code has no PAW file of Eu, Gd or Yb with 4f in the core, so VASP calculated these cells. The undoped ones are our DFT code's.", "check_against_measurements": "This method missed its check: for six elements, differences between mean shifts were 0.32 V off, where 0.25 was allowed and predicting no change gives 0.44. That supports a large change's direction, and not its size. The other quantities are unchecked. No measured shift was compared for Eu. Measured with Sr alone, in other stacks: the most negative of five caps of unknown dose (Kirsch et al., Applied Physics Letters, 2008), whose shifts were 0.25 to 0.6 V in size (Sivasubramani et al., VLSI Symposium 2007).", "limits": "There is no silicon channel, gate metal or fixed charge, and the layer was put at the interface by hand. The potentials have no explicit long-range electrostatics. PET-MAD's energies favour large dipoles more than r²SCAN's do, so it probably exaggerates differences between layers. The slab's free faces can set its gap. The melt's height is fixed by an assumed volume for each oxide, which the added thickness mostly repeats.", "note": "This is one small glass. Its step scatters from glass to glass by 0.6 to 1.2 V, depending on the layer, so only the mean of many is a prediction. A state's shares are of its weight inside VASP's PAW spheres, and another division would give other shares.", "zero_of_the_shifts": "The blank only adds HfO₂ to HfO₂, which should shift nothing, yet its vacuum step lies 0.26 ± 0.05 V from that of the stack with no layer, for an unknown cause. So the zero of these shifts is unsure by about that much, and those from the blank were mostly more negative than the measured ones.", "threshold_shift_of_all_cells_V": {"mean": -1.008, "standard_error": 0.083, "cells": 128, "mean_from_the_stack_with_no_layer": -0.743}, "r2SCAN": {"vacuum_step_hafnia_less_silica_eV": -1.361, "slab_gap_eV": 3.71, "highest_filled_state_shares": {"Si": 0.0, "O": 0.91, "Hf": 0.08, "Sr": 0.0, "Eu": 0.01}, "lowest_empty_state_shares": {"Si": 0.0, "O": 0.14, "Hf": 0.81, "Sr": 0.05, "Eu": 0.0}, "threshold_shift_V": -0.571, "largest_force_left_eV_per_angstrom": 0.364, "dopants": {"Eu": {"effective_coordination_number": 5.83, "oxygen_bond_angstrom": 2.333, "share_of_its_oxygens_on_Si": 0.31, "share_of_its_oxygens_on_Hf": 0.77}, "Sr": {"effective_coordination_number": 4.91, "oxygen_bond_angstrom": 2.521, "share_of_its_oxygens_on_Si": 0.72, "share_of_its_oxygens_on_Hf": 0.48}}, "Si_O_Si_bridges": 41, "oxygens_on_one_Si": 14, "O_O_bonds": 0}, "structure_from_the_learned_potentials": {"cell_angstrom": [10.5, 10.5, 29.0], "elements": "Si O O O O Si Si O O O Si O Si O O Si Si O Si Si O O O O O O O Si O O Si O O O O O O O Si O Si Si O O Si O Si O O O O Si O O O O Si O O O Si O O Si O O Si O O Si Si Si O Hf Hf O O O O O O O O Hf O Hf O O O O O Hf O Hf O Hf O O O O O Hf Hf O O Hf Hf O O O O O Hf Hf O O O O Hf Hf O O O O Hf Hf O O O O Hf Hf O O Hf Hf O Hf Hf O O O Hf O Sr O Eu Eu O O O Sr O Sr Sr O O O O Sr Sr", "tags": "00000101101101110010101010110010110000110110010101101101111000011010010022122212111111222121212112212111221211122211112212211211122222211221221111111111111111111", "positions_angstrom": [[2.89, 8.423, 5.736], [7.888, 6.806, 6.084], [8.286, 2.009, 7.062], [9.665, 8.575, 5.588], [4.387, 8.602, 5.16], [2.141, 1.26, 14.501], [6.776, 9.222, 8.617], [4.362, 3.98, 9.564], [1.497, 2.438, 15.485], [8.072, 8.752, 7.753], [0.05, 10.103, 12.618], [0.384, 4.896, 9.801], [1.938, 3.24, 6.803], [7.204, 0.133, 9.28], [7.869, 3.6, 12.781], [9.618, 5.844, 9.738], [1.843, 8.073, 8.277], [3.144, 2.26, 6.323], [8.822, 4.783, 12.37], [1.388, 6.0, 6.277], [5.952, 2.14, 10.47], [4.971, 0.527, 5.57], [1.003, 8.833, 12.237], [1.742, 9.541, 5.378], [8.489, 5.379, 10.844], [8.966, 5.626, 8.272], [10.1, 7.324, 10.309], [8.334, 5.946, 14.945], [0.643, 9.047, 7.736], [0.4, 2.81, 6.498], [10.084, 1.446, 10.15], [2.182, 4.626, 6.04], [5.021, 4.59, 14.549], [0.946, 0.66, 13.529], [7.006, 9.18, 5.325], [5.868, 2.868, 6.015], [1.496, 6.551, 7.809], [10.315, 5.756, 5.98], [1.021, 7.701, 11.086], [6.47, 8.141, 9.776], [8.16, 8.385, 6.159], [7.208, 1.082, 10.579], [6.952, 0.344, 11.96], [10.125, 0.452, 6.108], [8.85, 5.644, 6.648], [0.779, 2.431, 10.554], [0.329, 9.528, 6.198], [2.046, 8.117, 9.875], [4.987, 1.571, 8.074], [8.583, 1.977, 10.438], [1.504, 6.468, 11.969], [9.874, 1.693, 7.08], [10.26, 0.152, 11.095], [4.361, 7.192, 14.846], [2.157, 7.042, 5.3], [5.7, 6.44, 12.554], [5.336, 6.159, 14.082], [2.33, 4.184, 11.278], [10.426, 4.373, 12.564], [5.635, 9.435, 7.49], [4.702, 1.822, 6.481], [6.578, 3.609, 8.376], [3.113, 8.473, 7.353], [1.496, 4.935, 12.475], [9.244, 9.727, 13.411], [1.97, 3.516, 8.388], [1.507, 3.733, 9.931], [10.328, 1.296, 8.564], [8.047, 4.34, 6.184], [5.321, 2.827, 9.116], [7.188, 3.207, 6.906], [5.518, 9.542, 5.877], [3.497, 2.136, 22.012], [10.496, 0.666, 23.405], [3.105, 3.778, 15.343], [6.992, 2.135, 22.017], [5.242, 4.623, 23.782], [5.248, 7.064, 23.833], [3.653, 9.938, 18.363], [5.248, 9.872, 23.778], [9.297, 1.136, 16.608], [8.365, 4.429, 15.46], [8.281, 0.741, 19.369], [3.382, 0.628, 19.851], [5.322, 8.458, 20.167], [0.432, 5.314, 19.885], [10.494, 4.664, 21.825], [10.491, 7.387, 22.02], [0.002, 9.915, 21.821], [8.457, 3.376, 20.187], [1.749, 9.87, 23.776], [3.644, 7.527, 19.422], [3.494, 4.664, 21.826], [3.517, 4.228, 19.201], [10.495, 2.138, 22.019], [6.986, 5.259, 19.661], [10.389, 5.212, 17.998], [3.495, 7.385, 22.022], [8.743, 4.623, 23.78], [8.925, 6.073, 19.864], [6.999, 7.383, 22.014], [7.542, 0.358, 16.457], [9.178, 6.87, 17.888], [3.236, 2.121, 13.698], [1.749, 1.811, 23.828], [3.498, 0.665, 23.403], [4.293, 0.665, 16.833], [8.741, 7.068, 23.84], [4.892, 5.834, 19.494], [5.32, 3.437, 20.226], [5.547, 0.663, 20.003], [3.501, 9.91, 21.822], [6.995, 5.917, 23.409], [8.743, 3.253, 22.307], [6.906, 3.882, 18.227], [1.846, 8.561, 20.211], [2.143, 4.915, 13.945], [6.315, 1.463, 17.563], [6.994, 0.668, 23.408], [8.744, 8.503, 22.305], [5.553, 9.911, 15.968], [1.742, 4.62, 23.781], [8.749, 9.876, 23.773], [2.265, 6.011, 19.576], [6.853, 2.203, 19.492], [1.744, 8.501, 22.305], [8.778, 8.749, 20.219], [7.338, 9.154, 17.714], [1.595, 3.6, 20.047], [5.243, 1.816, 23.835], [5.244, 3.255, 22.307], [5.248, 8.501, 22.306], [1.739, 7.062, 23.834], [6.995, 9.913, 21.824], [10.49, 5.916, 23.41], [7.027, 9.653, 19.667], [3.588, 2.135, 18.615], [1.746, 3.253, 22.305], [3.492, 5.915, 23.412], [1.273, 0.661, 19.494], [8.743, 1.816, 23.834], [6.996, 4.661, 21.826], [0.171, 9.527, 19.669], [7.161, 6.534, 18.025], [7.454, 8.505, 12.19], [3.789, 7.53, 17.504], [5.774, 7.78, 16.684], [6.463, 3.46, 16.144], [7.144, 1.704, 14.997], [6.753, 6.502, 15.014], [9.188, 6.947, 15.862], [10.328, 2.35, 18.375], [2.757, 0.081, 15.487], [9.457, 2.332, 14.391], [5.765, 5.836, 10.199], [8.692, 6.123, 13.346], [3.216, 4.487, 17.224], [0.014, 8.353, 18.072], [4.494, 2.418, 15.918], [5.65, 2.203, 13.05], [2.288, 8.034, 15.712]]}, "structure_after_r2SCAN": {"cell_angstrom": [10.5, 10.5, 29.0], "elements": "Si O O O O Si Si O O O Si O Si O O Si Si O Si Si O O O O O O O Si O O Si O O O O O O O Si O Si Si O O Si O Si O O O O Si O O O O Si O O O Si O O Si O O Si O O Si Si Si O Hf Hf O O O O O O O O Hf O Hf O O O O O Hf O Hf O Hf O O O O O Hf Hf O O Hf Hf O O O O O Hf Hf O O O O Hf Hf O O O O Hf Hf O O O O Hf Hf O O Hf Hf O Hf Hf O O O Hf O Sr O Eu Eu O O O Sr O Sr Sr O O O O Sr Sr", "tags": "00000101101101110010101010110010110000110110010101101101111000011010010022122212111111222121212112212111221211122211112212211211122222211221221111111111111111111", "positions_angstrom": [[2.89, 8.423, 5.736], [7.888, 6.806, 6.084], [8.286, 2.009, 7.062], [9.665, 8.575, 5.588], [4.387, 8.602, 5.16], [2.384, 1.17, 14.331], [6.776, 9.222, 8.617], [4.342, 3.982, 9.519], [1.813, 2.323, 15.391], [8.072, 8.752, 7.753], [-0.013, 10.134, 12.716], [0.382, 4.856, 9.764], [1.938, 3.24, 6.803], [7.237, 0.161, 9.193], [7.847, 3.815, 12.798], [9.645, 5.831, 9.706], [1.843, 8.073, 8.277], [3.144, 2.26, 6.323], [8.828, 4.938, 12.309], [1.388, 6.0, 6.277], [5.967, 2.132, 10.423], [4.971, 0.527, 5.57], [0.738, 8.764, 12.262], [1.742, 9.541, 5.378], [8.477, 5.405, 10.763], [8.966, 5.626, 8.272], [10.126, 7.3, 10.262], [8.593, 6.071, 14.795], [0.643, 9.047, 7.736], [0.4, 2.81, 6.498], [10.076, 1.46, 10.158], [2.182, 4.626, 6.04], [5.079, 4.595, 14.155], [1.086, 0.582, 13.484], [7.006, 9.18, 5.325], [5.868, 2.868, 6.015], [1.496, 6.551, 7.809], [10.315, 5.756, 5.98], [1.001, 7.713, 11.073], [6.467, 8.17, 9.781], [8.16, 8.385, 6.159], [7.242, 1.094, 10.494], [7.017, 0.32, 11.851], [10.125, 0.452, 6.108], [8.85, 5.644, 6.648], [0.802, 2.407, 10.568], [0.329, 9.528, 6.198], [2.022, 8.193, 9.879], [4.987, 1.571, 8.074], [8.583, 2.042, 10.377], [1.634, 6.519, 11.919], [9.874, 1.693, 7.08], [10.143, 0.221, 11.21], [4.613, 7.233, 14.612], [2.157, 7.042, 5.3], [5.946, 6.48, 12.372], [5.521, 6.145, 13.87], [2.349, 4.194, 11.244], [10.44, 4.5, 12.444], [5.635, 9.435, 7.49], [4.702, 1.822, 6.481], [6.578, 3.609, 8.376], [3.113, 8.473, 7.353], [1.539, 4.986, 12.422], [9.206, 9.916, 13.66], [1.97, 3.516, 8.388], [1.52, 3.717, 9.926], [10.328, 1.296, 8.564], [8.047, 4.34, 6.184], [5.309, 2.829, 9.102], [7.188, 3.207, 6.906], [5.518, 9.542, 5.877], [4.075, 1.838, 21.476], [11.074, 0.368, 22.869], [3.395, 3.7, 15.05], [7.57, 1.838, 21.481], [5.819, 4.325, 23.246], [5.825, 6.766, 23.297], [4.487, 9.709, 17.665], [5.826, 9.575, 23.242], [9.756, 1.112, 16.167], [8.94, 4.573, 15.223], [8.895, 0.458, 19.035], [4.135, 0.211, 19.278], [5.797, 8.242, 19.655], [0.865, 4.964, 19.314], [11.071, 4.366, 21.289], [11.069, 7.089, 21.484], [0.58, 9.617, 21.285], [9.11, 3.121, 19.664], [2.327, 9.572, 23.24], [4.123, 7.081, 19.136], [4.072, 4.366, 21.29], [4.048, 3.862, 18.867], [11.072, 1.84, 21.483], [7.504, 5.048, 19.214], [10.97, 5.552, 17.479], [4.073, 7.087, 21.486], [9.32, 4.325, 23.245], [9.439, 5.787, 19.441], [7.577, 7.085, 21.478], [8.151, 0.195, 15.642], [9.578, 7.031, 17.691], [3.313, 2.12, 13.424], [2.327, 1.514, 23.292], [4.075, 0.368, 22.867], [4.97, 0.618, 16.303], [9.318, 6.77, 23.304], [5.384, 5.49, 19.089], [5.947, 3.12, 19.708], [6.202, 0.432, 19.453], [4.079, 9.612, 21.286], [7.573, 5.619, 22.873], [9.321, 2.955, 21.771], [7.516, 3.75, 17.75], [2.398, 8.306, 19.696], [2.15, 4.85, 13.892], [6.916, 1.29, 16.981], [7.572, 0.37, 22.872], [9.322, 8.205, 21.769], [6.118, 9.867, 15.265], [2.32, 4.322, 23.245], [9.326, 9.578, 23.237], [2.709, 5.658, 19.328], [7.537, 1.968, 18.893], [2.322, 8.203, 21.769], [9.38, 8.392, 19.586], [7.86, 9.145, 17.177], [2.114, 3.249, 19.522], [5.82, 1.518, 23.299], [5.822, 2.957, 21.771], [5.826, 8.203, 21.77], [2.316, 6.764, 23.298], [7.573, 9.615, 21.288], [11.068, 5.618, 22.874], [7.607, 9.43, 19.138], [4.2, 1.833, 18.147], [2.323, 2.956, 21.769], [4.07, 5.617, 22.876], [2.033, 0.359, 18.975], [9.32, 1.518, 23.298], [7.574, 4.363, 21.29], [0.779, 9.384, 19.186], [7.564, 6.582, 17.859], [7.424, 8.511, 12.148], [4.062, 7.223, 17.251], [6.038, 7.834, 16.444], [6.928, 3.51, 15.665], [7.654, 1.774, 14.53], [6.918, 6.214, 14.912], [9.284, 7.191, 15.672], [11.322, 2.002, 17.674], [3.17, 0.037, 15.204], [9.927, 2.61, 14.162], [5.865, 5.808, 10.072], [8.823, 6.352, 13.18], [3.595, 4.224, 16.944], [0.576, 8.454, 17.482], [4.928, 2.381, 15.397], [5.767, 2.179, 12.908], [2.433, 7.967, 15.721]]}, "run_times": ["melt and quench of 2 cells with the learned potential PET-MAD, 64 runs (161 atoms): 1,931 to 5,747 s each on 4 vCPUs (AMD EPYC, Intel Xeon).", "r²SCAN relaxation in VASP, 128 runs (161 atoms): 1,063 to 5,224 s each on 16 vCPUs (AMD EPYC, Intel Xeon).", "HSE06 single point in VASP, 4 runs (161 atoms): 1,303 to 2,457 s each on 16 vCPUs (AMD EPYC, Intel Xeon)."]}